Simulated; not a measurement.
{"title": "Oxidant's insertion, on α-cristobalite SiO₂(101) with 4.9 single silanols per nm²: first SiMe₂(NMe₂)₂ binds at O–H and loses NMe₂ as HNMe₂; and in this step N₂O puts one oxygen into the grafted atom's bond to Me", "sort": "oxidant's insertion", "process": "Steps of this sort occur in a co-reactant's half-cycle of atomic layer deposition. These molecules and this surface are one of many combinations that were calculated for comparison, and need not be a working process.", "equation": "O–SiMe₂(NMe₂)* + N₂O → O–SiMe(NMe₂)(OMe)* + N₂", "notation": "A star marks what is bound to the surface. The atoms before a grafted atom count the surface's hydrogens that its ligands have taken, and it may be bonded to more. Me is methyl and NMe₂ is dimethylamido.", "surface": "α-cristobalite SiO₂(101) with 4.9 single silanols per nm², carrying the product of O–H* + SiMe₂(NMe₂)₂ → O–SiMe₂(NMe₂)* + HNMe₂. Its Si atom is bonded to one O of the face's own", "molecules": ["SiMe₂(NMe₂)₂, bis(dimethylamino)dimethylsilane", "N₂O, nitrous oxide"], "series": [{"series": "on α-cristobalite SiO₂(101) with 4.9 single silanols per nm²: first a precursor of Si binds at O–H and loses NMe₂ as HNMe₂; and in this step N₂O puts one oxygen into the grafted atom's bond to Me", "what_changes": "the rest of the precursor", "here": "SiMe₂(NMe₂)₂"}, {"series": "on α-cristobalite SiO₂(101) with 4.9 single silanols per nm²: first SiMe₂(NMe₂)₂ binds at O–H and loses NMe₂ as HNMe₂; and in this step a molecule puts one oxygen into the grafted atom's bond to Me", "what_changes": "the molecule", "here": "N₂O"}], "method": {"slab": "The slab was cut from the bulk crystal, with two sheets of tetrahedra. Its lowest layers are held at the bulk's places, and their cut bonds are capped with H. Its top was annealed with the learned potential PET-MAD-S 1.6, and r²SCAN+rVV10 then chose among several forms. The cell has r²SCAN+rVV10's own lattice constants. For this record DFT relaxed all but the 40 held atoms of the slab's 129 (Si₃₃C₄H₂₇NO₆₄), in a periodic cell of 12.86 by 12.86 Å at 99° (1.63 nm²) that is 27.5 Å high.", "dft": "Plane-wave PAW DFT in our DFT code, with a cutoff of 540 eV (around which the plane waves fade out), the Γ point alone, Gaussian smearing of 0.01 eV and a dipole correction. Each gas is one molecule in a box, at the same cutoff. Structures were converged on r²SCAN+rVV10's own forces, to 0.03 eV/Å unless a doubt says otherwise, by our optimiser, in which a learned potential only chooses the next point. Each energy is then a single point with a search for lower electronic states, magnetic ones included. The values in HSE06-D3(BJ), rev-vdW-DF2, RPBE and ωB97M-V are such single points on r²SCAN+rVV10's structures, and not those methods' own minima or saddles. RPBE has no dispersion term, so can put a state that dispersion binds, as it does a large adsorbed molecule, far too high. The values on a finer k-mesh are single points on the same structures. VASP 6.6.1 repeated r²SCAN+rVV10's single points, with its own PAW datasets and a cutoff of 600 eV.", "search": "Paths were searched with the potential PET-MAD (PET-MAD-S 1.6, learned from r²SCAN without spin), with D3(BJ) added. From 2 choices of reacting atoms it relaxed 224 poses with the bonds half made, tried to climb from 32 of them to saddles, and drove the bonds from 20 other starts, and found 19 paths, repeats included. A second learned potential made 161 further searches for saddles and relaxed 200 poses of the adsorbed gas. The path that is given began as the second potential's proposal. 6 of the lowest paths were then tried in DFT. The record gives one that runs downhill from the gas if there is one, and otherwise the lowest, preferring those without side reactions. Each saddle has a negative curvature in DFT, and was followed down on both sides. A lower path, or another reaction altogether, may exist. Any barrier between the gas and the path's start wasn't searched for in DFT.", "clusters": "A value “on a cluster” is the slab's in ωB97M-V, plus the named method's less ωB97M-V's on C2H9N3O2Si, which is cut from each structure around the reacting atoms, with H on its 3 cut bonds. A gas is its own cluster. Those runs are our DFT code's, all-electron and scalar-relativistic, with the functionals in x2c-TZVPPall with added diffuse functions, and with no counterpoise correction. CCSD(T) is on restricted Hartree–Fock orbitals, with a frozen core and frozen natural orbitals, in x2c-TZVPPall, and MP2 adds the step to x2c-QZVPPall with diffuse functions, without extrapolating. Whatever the cluster leaves out, such as most of a molecule's binding by dispersion, stays the hybrid's. As a test of the cut, the change from r²SCAN+rVV10 to ωB97M-V in the barrier differs by 0.05 eV between cluster and slab, or 2% of that value.", "zero_point_terms": "They are harmonic, from the vibrations of 14 atoms at and around the reacting bonds, with all the others held. Each is for r²SCAN+rVV10's own states, and needn't suit a method whose value is between others.", "warnings": "The optimiser's points go through the program's interface for dynamics, which can warn of a trajectory's energy whenever the search jumps to an unrelated structure. A real change of electronic state at a given structure shows against its single point, and is then listed as a doubt."}, "known_errors": ["This sort of step hasn't been checked against measurements. Where 17 of our saddles' energies from the gas were set against experiments, mostly for small molecules on silicon and metals, r²SCAN+rVV10 was off by 0.38 eV on average (70% of their mean size), and too low in 16. On the same structures the error was 0.30 eV (55%) in rev-vdW-DF2, 0.28 eV (51%) in RPBE.", "In 97 random steps of this kind, searched with one potential, a second search with twice the tries found a path more than 0.1 eV lower, or one with no barrier, in 16, where barriers averaged 0.9 eV. Three slower ones hadn't ended, and neither search can find a mechanism that wasn't among its routes.", "On our structures, mostly of non-metals, VASP's single points repeated 133 of r²SCAN+rVV10's barriers to 0.008 eV on average (1% of their mean size), and 159 reaction energies to 0.012 eV (1%). A finer k-mesh moved such values by under 0.01 eV on average (under 1%), and by 0.17 eV at most.", "Energies are electronic ones, extrapolated to no smearing, with no zero-point, thermal or entropy terms and no spin–orbit coupling. They hold for this slab and coverage, and the slab's size wasn't varied for this case."], "reacting_bonds": {"site_and_mechanism": "with the oxygen entering the bond", "bonds_to_form": ["Si112–O132", "C117–O132"], "bonds_to_break": ["Si112–C117", "O132–N131"]}, "outcome": "One saddle was found on the path.", "values": [{"quantity": "barrier", "definition": "The energy of the saddle less that of the path's start.", "eV": {"r²SCAN+rVV10": 2.66, "CCSD(T) on a cluster": 2.76, "HSE06-D3(BJ)": 2.94, "rev-vdW-DF2": 2.5, "RPBE": 2.8, "ωB97M-V": 2.78, "r²SCAN+rVV10 on a finer k-mesh": 2.66, "r²SCAN+rVV10 in VASP": 2.66}, "agreement": "The slab's 4 methods with dispersion span 0.44 eV, or 17% of r²SCAN+rVV10's value.", "zero_point_term_to_add_eV": {"r²SCAN+rVV10": -0.07}}, {"quantity": "saddle's energy from the gas", "definition": "The energy of the saddle less that of the reactants apart. It's negative where the saddle lies below the gas's level.", "eV": {"r²SCAN+rVV10": 2.37, "CCSD(T) on a cluster": 2.47, "HSE06-D3(BJ)": 2.66, "rev-vdW-DF2": 2.27, "RPBE": 2.91, "ωB97M-V": 2.5, "r²SCAN+rVV10 on a finer k-mesh": 2.37, "r²SCAN+rVV10 in VASP": 2.37}, "agreement": "The slab's 4 methods with dispersion agree on the sign, and span 0.39 eV, or 16% of r²SCAN+rVV10's value. RPBE, without dispersion, has the same sign as r²SCAN+rVV10.", "zero_point_term_to_add_eV": {"r²SCAN+rVV10": -0.05}}, {"quantity": "reverse barrier", "definition": "The energy of the saddle less that of the path's end.", "eV": {"r²SCAN+rVV10": 5.44, "CCSD(T) on a cluster": 6.19, "HSE06-D3(BJ)": 5.83, "rev-vdW-DF2": 5.14, "RPBE": 5.3, "ωB97M-V": 6.19, "r²SCAN+rVV10 on a finer k-mesh": 5.44, "r²SCAN+rVV10 in VASP": 5.43}, "agreement": "The slab's 4 methods with dispersion span 1.05 eV, or 19% of r²SCAN+rVV10's value.", "zero_point_term_to_add_eV": {"r²SCAN+rVV10": -0.08}}, {"quantity": "largest rise", "definition": "Each method's own largest rise from one state to a later one, between the reactants and the products, among the states that it calculated. In r²SCAN+rVV10 it's from the path's start to the saddle.", "eV": {"r²SCAN+rVV10": 2.66, "CCSD(T) on a cluster": 2.76, "HSE06-D3(BJ)": 2.94, "rev-vdW-DF2": 2.5, "RPBE": 2.91, "ωB97M-V": 2.78, "r²SCAN+rVV10 on a finer k-mesh": 2.66, "r²SCAN+rVV10 in VASP": 2.66}, "agreement": "The slab's 4 methods with dispersion span 0.44 eV, or 17% of r²SCAN+rVV10's value.", "zero_point_term_to_add_eV": {"r²SCAN+rVV10": -0.07}}, {"quantity": "adsorption energy", "definition": "The energy of the path's start less that of the reactants apart. It's negative where the gas binds, before it reacts. Only places near the reacting sites were searched.", "eV": {"r²SCAN+rVV10": -0.29, "CCSD(T) on a cluster": -0.28, "HSE06-D3(BJ)": -0.28, "rev-vdW-DF2": -0.24, "RPBE": 0.11, "ωB97M-V": -0.28, "r²SCAN+rVV10 on a finer k-mesh": -0.29, "r²SCAN+rVV10 in VASP": -0.29}, "agreement": "The slab's 4 methods with dispersion agree on the sign, and span 0.05 eV, or 17% of r²SCAN+rVV10's value. RPBE, without dispersion, has the opposite sign to r²SCAN+rVV10.", "zero_point_term_to_add_eV": {"r²SCAN+rVV10": 0.02}}, {"quantity": "reaction energy", "definition": "The energy of the products apart less that of the reactants apart. It's negative where the step releases energy. The surface after was relaxed from this path's end, and may not be in its lowest form.", "eV": {"r²SCAN+rVV10": -2.9, "CCSD(T) on a cluster": -3.54, "HSE06-D3(BJ)": -3.0, "rev-vdW-DF2": -2.73, "RPBE": -2.48, "ωB97M-V": -3.52, "r²SCAN+rVV10 on a finer k-mesh": -2.9, "r²SCAN+rVV10 in VASP": -2.89}, "agreement": "The slab's 4 methods with dispersion agree on the sign, and span 0.79 eV, or 27% of r²SCAN+rVV10's value. RPBE, without dispersion, has the same sign as r²SCAN+rVV10.", "zero_point_term_to_add_eV": {"r²SCAN+rVV10": 0.01}}, {"quantity": "reaction energy to the lowest product found", "definition": "The same equation's energy, to the lowest product of a separate search over sites and conformers, which a learned potential proposed and DFT relaxed. No path to that product was calculated. This case's series take this value. Its route or site, before it relaxed: with the oxygen entering the bond. In it Si112 is bonded to O105, O132, N122 and C117; C113 is bonded to H115, H116, H114 and O132; O132 is bonded to C113 and Si112.", "eV": {"r²SCAN+rVV10": -3.04, "HSE06-D3(BJ)": -3.13, "rev-vdW-DF2": -2.84, "RPBE": -2.57, "ωB97M-V": -3.67, "r²SCAN+rVV10 on a finer k-mesh": -3.04, "r²SCAN+rVV10 in VASP": -3.03}, "agreement": "The slab's 4 methods with dispersion agree on the sign, and span 0.83 eV, or 27% of r²SCAN+rVV10's value. RPBE, without dispersion, has the same sign as r²SCAN+rVV10."}, {"quantity": "reaction energy before anything leaves", "definition": "The energy of the path's end less that of the reactants apart.", "eV": {"r²SCAN+rVV10": -3.06, "CCSD(T) on a cluster": -3.71, "HSE06-D3(BJ)": -3.17, "rev-vdW-DF2": -2.88, "RPBE": -2.39, "ωB97M-V": -3.69, "r²SCAN+rVV10 on a finer k-mesh": -3.06, "r²SCAN+rVV10 in VASP": -3.06}, "agreement": "The slab's 4 methods with dispersion agree on the sign, and span 0.81 eV, or 26% of r²SCAN+rVV10's value. RPBE, without dispersion, has the same sign as r²SCAN+rVV10.", "zero_point_term_to_add_eV": {"r²SCAN+rVV10": 0.03}}, {"quantity": "desorption energy of what leaves", "definition": "The energy of the products apart less that of the path's end. It includes the surface's relaxation afterwards, and no barrier to it was searched for.", "eV": {"r²SCAN+rVV10": 0.16, "CCSD(T) on a cluster": 0.17, "HSE06-D3(BJ)": 0.18, "rev-vdW-DF2": 0.15, "RPBE": -0.08, "ωB97M-V": 0.17, "r²SCAN+rVV10 on a finer k-mesh": 0.16, "r²SCAN+rVV10 in VASP": 0.16}, "agreement": "The slab's 4 methods with dispersion agree on the sign, and span 0.03 eV, or 19% of r²SCAN+rVV10's value. RPBE, without dispersion, has the opposite sign to r²SCAN+rVV10.", "zero_point_term_to_add_eV": {"r²SCAN+rVV10": -0.02}}], "rate_constants": {"about": "log₁₀ of rates in s⁻¹ over one saddle at one site, by harmonic transition-state theory. Each takes its method's energies, and r²SCAN+rVV10's quantum vibrations of the atoms that the zero-point terms cover, with those under 50 cm⁻¹ raised to that. The spread is that of the methods with dispersion. It isn't the whole error, since tunnelling, other paths, anharmonic motion and the other atoms' entropy are left out. None is given where a barrier is too low for the theory, or from a molecule that the method binds by under 3kT. They haven't been checked against measurements, and aren't rates of growth or etching.", "tables": [{"of": "From the gas over the saddle. It's for a free site and an ideal gas at 1 Torr, and holds while adsorbed molecules mostly desorb again. None is given where they would mostly fill the site.", "rates": [{"celsius": 100, "log10_per_second": {"r²SCAN+rVV10": -29.2, "CCSD(T) on a cluster": -30.6, "HSE06-D3(BJ)": -33.1, "rev-vdW-DF2": -27.8, "RPBE": -36.5, "ωB97M-V": -30.9}, "spread_in_decades": 5.3}, {"celsius": 200, "log10_per_second": {"r²SCAN+rVV10": -22.4, "CCSD(T) on a cluster": -23.5, "HSE06-D3(BJ)": -25.5, "rev-vdW-DF2": -21.3, "RPBE": -28.2, "ωB97M-V": -23.8}, "spread_in_decades": 4.2}, {"celsius": 300, "log10_per_second": {"r²SCAN+rVV10": -18.0, "CCSD(T) on a cluster": -18.9, "HSE06-D3(BJ)": -20.6, "rev-vdW-DF2": -17.1, "RPBE": -22.7, "ωB97M-V": -19.1}, "spread_in_decades": 3.5}, {"celsius": 400, "log10_per_second": {"r²SCAN+rVV10": -14.9, "CCSD(T) on a cluster": -15.6, "HSE06-D3(BJ)": -17.0, "rev-vdW-DF2": -14.1, "RPBE": -18.9, "ωB97M-V": -15.8}, "spread_in_decades": 2.9}]}, {"of": "From the path's start over the saddle. The molecule can desorb instead, so this doesn't rank gases by how readily they react.", "rates": [{"celsius": 100, "log10_per_second": {"r²SCAN+rVV10": -23.0, "CCSD(T) on a cluster": -24.3, "HSE06-D3(BJ)": -26.8, "rev-vdW-DF2": -20.9, "RPBE": null, "ωB97M-V": -24.6}, "spread_in_decades": 5.9}, {"celsius": 200, "log10_per_second": {"r²SCAN+rVV10": -15.6, "CCSD(T) on a cluster": -16.6, "HSE06-D3(BJ)": -18.6, "rev-vdW-DF2": -13.9, "RPBE": null, "ωB97M-V": -16.8}, "spread_in_decades": 4.7}, {"celsius": 300, "log10_per_second": {"r²SCAN+rVV10": -10.7, "CCSD(T) on a cluster": -11.6, "HSE06-D3(BJ)": -13.2, "rev-vdW-DF2": -9.3, "RPBE": null, "ωB97M-V": -11.7}, "spread_in_decades": 3.9}, {"celsius": 400, "log10_per_second": {"r²SCAN+rVV10": -7.3, "CCSD(T) on a cluster": -8.0, "HSE06-D3(BJ)": -9.4, "rev-vdW-DF2": -6.1, "RPBE": null, "ωB97M-V": -8.2}, "spread_in_decades": 3.3}]}, {"of": "Backwards from the path's end over the saddle. The molecule can desorb instead, so this doesn't rank gases by how readily they react.", "rates": [{"celsius": 100, "log10_per_second": {"r²SCAN+rVV10": -61.2, "CCSD(T) on a cluster": -71.4, "HSE06-D3(BJ)": -66.6, "rev-vdW-DF2": -57.3, "RPBE": null, "ωB97M-V": -71.4}, "spread_in_decades": 14.1}, {"celsius": 200, "log10_per_second": {"r²SCAN+rVV10": -46.0, "CCSD(T) on a cluster": -54.0, "HSE06-D3(BJ)": -50.2, "rev-vdW-DF2": -42.9, "RPBE": null, "ωB97M-V": -54.0}, "spread_in_decades": 11.1}, {"celsius": 300, "log10_per_second": {"r²SCAN+rVV10": null, "CCSD(T) on a cluster": -42.6, "HSE06-D3(BJ)": -39.5, "rev-vdW-DF2": null, "RPBE": null, "ωB97M-V": -42.7}}]}]}, "states": {"about": "All of these are r²SCAN+rVV10's, unless a key names another method. An atom's number is its place in the cell, and a bonded neighbour is any atom within about 1.3 times the sum of the covalent radii, which at a saddle can be a mere contact. Energies count from the surface before the step, with any arriving gas far away. An imaginary wavenumber is from DFT's curvature along a direction that the optimiser's model gave, so its size is a lower limit. Stiff vibrations are the harmonic ones above 1300 cm⁻¹, of the atoms around the reacting bonds alone. A slab's gap and edges are those of the whole thin slab at its k-points, surface states and underside included, so they aren't the material's own. Where a molecule has no bound empty level, its LUMO is a state of its box. The dipole is the whole cell's, and is positive where its positive end is on top.", "in_order": [{"state": "the surface before the step", "is": "a minimum", "lengths_Å": {"Si112–C117": 1.85}, "bonded_neighbours_Å": {"Si112": "O105 1.64, N122 1.76, C113 1.85, C117 1.85", "C117": "H119 1.09, H118 1.09, H120 1.09, Si112 1.85"}, "bader_charges_e": {"Si112": 3.11, "C117": -0.76}, "gap_eV": {"r²SCAN+rVV10": 5.12, "HSE06-D3(BJ)": 5.95}, "band_edges_from_the_vacuum_eV": {"r²SCAN+rVV10": {"highest_filled": -6.12, "lowest_empty": -1.0}, "HSE06-D3(BJ)": {"highest_filled": -6.81, "lowest_empty": -0.86}}, "dipole_e_Å": 0.48}, {"state": "the arriving gas", "is": "a molecule of N₂O", "lengths_Å": {"O132–N131": 1.18}, "stiff_vibrations_per_cm": [1339, 2343], "bonded_neighbours_Å": {"N131": "N130 1.13, O132 1.18", "O132": "N131 1.18"}, "bader_charges_e": {"N131": 0.17, "O132": -0.36}, "homo_lumo_gap_eV": {"r²SCAN+rVV10": 7.43, "HSE06-D3(BJ)": 8.63}}, {"state": "the path's start", "is": "a minimum", "energy_eV": -0.29, "lengths_Å": {"Si112–O132": 4.13, "C117–O132": 3.69, "Si112–C117": 1.85, "O132–N131": 1.17}, "bonded_neighbours_Å": {"Si112": "O105 1.64, N122 1.76, C117 1.85, C113 1.85", "C117": "H118 1.09, H119 1.09, H120 1.09, Si112 1.85", "N131": "N130 1.13, O132 1.17", "O132": "N131 1.17"}, "bader_charges_e": {"Si112": 3.11, "C117": -0.76, "N131": 0.2, "O132": -0.35, "sum over the atoms from the gas": -0.01}, "gap_eV": {"r²SCAN+rVV10": 4.77, "HSE06-D3(BJ)": 5.94}, "dipole_e_Å": 0.56}, {"state": "the saddle", "is": "a saddle", "energy_eV": 2.37, "lengths_Å": {"Si112–O132": 1.88, "C117–O132": 2.15, "Si112–C117": 2.0, "O132–N131": 1.53}, "angles_deg": {"C117–Si112–O132": 67, "N131–O132–Si112": 128, "Si112–C117–O132": 54, "N131–O132–C117": 172}, "imaginary_wavenumber_per_cm": 797, "bonded_neighbours_Å": {"Si112": "O105 1.65, O132 1.88, N122 1.83, C113 1.87, C117 2.00", "C117": "H118 1.08, H119 1.09, H120 1.09, Si112 2.00", "N131": "N130 1.11, O132 1.53", "O132": "N131 1.53, Si112 1.88"}, "bader_charges_e": {"Si112": 3.12, "C117": -0.53, "N131": 0.09, "O132": -0.62}, "gap_eV": {"r²SCAN+rVV10": 1.79, "HSE06-D3(BJ)": 2.67}, "dipole_e_Å": 0.48}, {"state": "the path's end", "is": "a minimum", "energy_eV": -3.06, "lengths_Å": {"Si112–O132": 1.63, "C117–O132": 1.42, "Si112–C117": 2.73, "O132–N131": 3.57}, "bonded_neighbours_Å": {"Si112": "O132 1.63, O105 1.63, N122 1.75, C113 1.84", "C117": "H118 1.09, H119 1.09, H120 1.09, O132 1.42", "N131": "N130 1.09", "O132": "C117 1.42, Si112 1.63"}, "bader_charges_e": {"Si112": 3.21, "C117": 0.56, "N131": 0.01, "O132": -1.43}, "gap_eV": {"r²SCAN+rVV10": 4.74, "HSE06-D3(BJ)": 5.98}, "dipole_e_Å": 0.3}, {"state": "the surface after the step", "is": "a minimum", "lengths_Å": {"Si112–O132": 1.63, "C117–O132": 1.42, "Si112–C117": 2.73}, "bonded_neighbours_Å": {"Si112": "O132 1.63, O105 1.63, N122 1.75, C113 1.84", "C117": "H118 1.09, H119 1.09, H120 1.09, O132 1.42", "O132": "C117 1.42, Si112 1.63"}, "bader_charges_e": {"Si112": 3.21, "C117": 0.56, "O132": -1.43}, "gap_eV": {"r²SCAN+rVV10": 5.05, "HSE06-D3(BJ)": 5.93}, "band_edges_from_the_vacuum_eV": {"r²SCAN+rVV10": {"highest_filled": -6.22, "lowest_empty": -1.17}, "HSE06-D3(BJ)": {"highest_filled": -6.94, "lowest_empty": -1.0}}, "dipole_e_Å": 0.3}, {"state": "the leaving gas", "is": "a molecule of N₂", "stiff_vibrations_per_cm": [2431], "bonded_neighbours_Å": {"N131": "N130 1.09"}, "bader_charges_e": {"N131": 0.0}, "homo_lumo_gap_eV": {"r²SCAN+rVV10": 9.16, "HSE06-D3(BJ)": 10.84}}]}, "structures": {"about": "Positions in Å of the reacting groups and the atoms that hold them, with the vacuum along +z. The slab is periodic in its plane, so two bonded atoms may be printed a cell apart. The minima and saddles are r²SCAN+rVV10's.", "the path's start": "O105 4.88 11.57 14.21; Si112 4.32 11.79 15.73; C113 4.09 13.60 16.06; C117 5.52 10.97 16.88; H118 6.49 11.47 16.86; H119 5.68 9.93 16.58; H120 5.16 10.97 17.91; N122 2.75 10.99 15.80; N130 7.76 15.11 15.36; N131 8.02 14.01 15.36; O132 8.29 12.87 15.36", "the saddle": "O105 4.83 11.61 14.19; Si112 4.43 12.08 15.72; C113 3.79 13.83 15.88; C117 5.25 11.03 17.21; H118 6.18 11.23 17.71; H119 5.31 10.05 16.74; H120 4.44 11.07 17.95; N122 2.86 11.14 15.81; N130 7.68 14.63 15.66; N131 6.95 13.81 15.52; O132 6.18 12.63 16.12", "the path's end": "O105 4.85 11.61 14.19; Si112 4.30 11.91 15.70; C113 4.05 13.71 16.01; C117 6.44 10.38 16.45; H118 7.27 10.58 17.12; H119 6.79 10.49 15.42; H120 6.08 9.36 16.60; N122 2.78 11.06 15.83; N130 7.91 14.70 15.51; N131 7.90 13.61 15.60; O132 5.40 11.32 16.74"}, "run_times": ["search for the lowest product with the learned potential PET-MAD and D3(BJ), 2 runs (132 to 139 atoms): 562 to 748 s each on 16 vCPUs (Intel Xeon).", "first guesses at the step's saddles with the learned potential PET-MAD and D3(BJ), 2 runs (132 to 139 atoms): 352 to 473 s each on 16 vCPUs (AMD EPYC, Intel Xeon).", "relaxations with a learned potential, and not DFT, 3 runs (129 to 132 atoms): 40 to 60 s each on one shared H100.", "checks of the proposed structures with the learned potential PET-MAD and D3(BJ), 3 runs (132 to 139 atoms): 57 to 149 s each on 8 vCPUs (AMD EPYC, Intel Xeon).", "r²SCAN+rVV10 relaxation in our DFT code, with the learned potential PET-MAD choosing the steps, 15 runs (112 to 132 atoms): 32 to 104 s each on 16 vCPUs (AMD EPYC, Intel Xeon).", "r²SCAN+rVV10 single point in our DFT code, with a search for lower electronic states, 20 runs (112 to 132 atoms): 43 to 325 s each on 16 vCPUs (AMD EPYC, Intel Xeon, Intel Xeon Platinum 8259CL).", "r²SCAN+rVV10 relaxation of a molecule in our DFT code, with the learned potential PET-MAD choosing the steps, 3 runs (2 to 27 atoms): 20 to 38 s each on 8 vCPUs (AMD EPYC, AMD EPYC 9755, Intel Xeon).", "r²SCAN+rVV10 single point of a molecule in our DFT code, with a search for lower electronic states, 5 runs (2 to 27 atoms): 20 to 40 s each on 8 vCPUs (AMD EPYC, AMD EPYC 9755, Intel Xeon).", "search for the step's paths with the learned potential PET-MAD and D3(BJ) (132 atoms): 4,586 s on 16 vCPUs (AMD EPYC).", "searches for saddles and their ends with a learned potential, and not DFT, 3 runs (132 atoms): 44 to 268 s each on one shared H100.", "r²SCAN+rVV10 search for saddles and their ends in our DFT code, with the learned potential PET-MAD choosing the steps (132 atoms): 4,377 s on 16 vCPUs (Intel Xeon).", "rev-vdW-DF2 single point in our DFT code, with a search for lower electronic states, 2 runs (129 to 130 atoms): 62 to 66 s each on 16 vCPUs (AMD EPYC, Intel Xeon).", "RPBE single point in our DFT code, with a search for lower electronic states, 2 runs (129 to 130 atoms): 40 to 46 s each on 16 vCPUs (AMD EPYC).", "HSE06-D3(BJ) single point in our DFT code, with a search for lower electronic states (130 atoms): 401 s on 16 vCPUs (AMD EPYC 9755).", "ωB97M-V single point in our DFT code, with a search for lower electronic states (130 atoms): 827 s on 16 vCPUs (Intel Xeon).", "rev-vdW-DF2 single point of a molecule in our DFT code, with a search for lower electronic states, 2 runs (2 to 3 atoms): 16 to 18 s each on 8 vCPUs (AMD EPYC, AMD EPYC 9755).", "RPBE single point of a molecule in our DFT code, with a search for lower electronic states, 2 runs (2 to 3 atoms): 7 to 11 s each on 8 vCPUs (AMD EPYC 9755, Intel Xeon).", "HSE06-D3(BJ) single point of a molecule in our DFT code, with a search for lower electronic states, 2 runs (2 to 3 atoms): 14 to 22 s each on 8 vCPUs (AMD EPYC, AMD EPYC 9755).", "ωB97M-V single point of a molecule in our DFT code, with a search for lower electronic states, 2 runs (2 to 3 atoms): 44 to 45 s each on 8 vCPUs (AMD EPYC 9755, Intel Xeon).", "HSE06-D3(BJ) single point in our DFT code, with a search for lower electronic states (129 atoms): 14 s on one H200.", "ωB97M-V single point in our DFT code, with a search for lower electronic states (129 atoms): 25 s on one H200.", "rev-vdW-DF2 single points on 4 structures in our DFT code, with a search for lower electronic states (132 atoms): 214 s on 16 vCPUs (AMD EPYC).", "RPBE single points on 4 structures in our DFT code, with a search for lower electronic states (132 atoms): 317 s on 16 vCPUs (Intel Xeon).", "HSE06-D3(BJ) single points on 4 structures in our DFT code, with a search for lower electronic states (132 atoms): 3,252 s on 16 vCPUs (Intel Xeon).", "ωB97M-V single points on 4 structures in our DFT code, with a search for lower electronic states (132 atoms): 4,018 s on 16 vCPUs (Intel Xeon).", "r²SCAN+rVV10 single points on 4 structures in our DFT code, with a search for lower electronic states (132 atoms): 414 s on 16 vCPUs (AMD EPYC).", "r²SCAN+rVV10 force constants by finite differences in our DFT code, 5 runs (129 to 132 atoms): 640 to 1,780 s each on 16 vCPUs (AMD EPYC, AMD EPYC 9755, Intel Xeon, Intel Xeon Platinum 8488C).", "r²SCAN+rVV10 force constants by finite differences in our DFT code, 2 runs (2 to 3 atoms): 44 to 64 s each on 8 vCPUs (AMD EPYC, AMD EPYC 9755).", "single points of a molecule or a capped cluster in HSE06-D3(BJ), ωB97M-V, r²SCAN+rVV10, in a triple-zeta basis, in our DFT code, 7 runs (2 to 17 atoms): 4 to 22 s each on 8 vCPUs (AMD EPYC, AMD EPYC 9755).", "CCSD(T) of a molecule or a capped cluster in a triple-zeta basis, with MP2 in a quadruple-zeta one, in our DFT code, 3 runs (2 to 14 atoms): 4 to 115 s each on 8 vCPUs (AMD EPYC, AMD EPYC 9755).", "CCSD(T) of a molecule or a capped cluster in a triple-zeta basis, with MP2 in a quadruple-zeta one, in our DFT code, 4 runs (15 to 17 atoms): 42 to 126 s each on 16 vCPUs (AMD EPYC, Intel Xeon)."]}